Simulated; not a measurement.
{"formula": "C7H11Cl3O", "space_group": "P-1", "property": "relaxed structure and formation energy", "method": {"name": "r²SCAN+rVV10", "program": "dft", "known_error": "On molecular and organic crystals with hydrogen in our tests, none with a Hubbard U, it put 14 formation energies 0.1 eV per atom below their measured enthalpies, and made volumes 5% too small, on average. Its competing phases and elements may have used any of our builds. Put on one zero, their energies agreed within 0.13 meV per atom in nine of ten, but about one magnetic run in fifty ended in another state."}, "notes": ["The hull is built from a list of measured and predicted phases of these elements, in the same method. Most of those were relaxed by a learned potential and then loosely by DFT, which in a few left the potential's cell as it was.", "The formation energy leaves out zero-point energy, which matters with so much hydrogen.", "The cohesive energy is relative to free atoms, and not to free molecules.", "An organic compound can lie far above the hull and still keep, since its bonds change only over high barriers.", "The groups are judged by their atoms' distances, and leave out bonds to metals.", "A label such as C1 counts that element's sites, in the structure's order.", "The formation energy is relative to graphite, H₂ molecules, O₂ molecules and Cl₂ molecules.", "Our list of phases has no other structure of this formula, so none was compared.", "In a crystal of molecules, the gap in r²SCAN+rVV10 was typically 35 to 45% narrower than by G₀W₀ in our tests."], "values": {"formation_energy_eV_per_atom": -0.268, "energy_above_hull_meV_per_atom": 155, "cohesive_energy_eV_per_atom": 4.2, "band_gap_eV": 3.6, "gap_is_direct": false, "least_direct_gap_eV": 3.62, "density_g_per_cm3": 1.55, "volume_Å3_per_atom": 10.59, "magnetic_order": "none", "covalent_groups_of_non_metals_per_formula_unit": {"C6H10O": 1, "CHCl3": 1}, "dimensions_of_bonding": 0, "is_polar": false, "nearest_neighbours_Å": {"C–H": 1.09, "C–O": 1.22, "C–Cl": 1.77}, "neighbours": {"C1, C2, C3, C4 and C6": "2 H at 1.09 to 1.10 Å (107 to 108° apart) and 2 C at 1.50 to 1.53 Å (C–C–C 111 to 113°)", "C5": "1 O at 1.22 Å and 2 C at 1.50 Å", "C7": "1 H at 1.09 Å and 3 Cl (2 at 1.77 and 1 at 1.78 Å)", "H1, H2, H3, H4, H5, H6, H7, H8, H9, H10 and H11": "1 C at 1.09 to 1.10 Å", "O": "1 C at 1.22 Å", "Cl1, Cl2 and Cl3": "1 C at 1.77 to 1.78 Å"}, "lowest_mixture_of_other_formulas": [{"formula": "CH4", "space_group": "I-43m", "share_of_atoms": 0.341, "formation_energy_eV_per_atom": -0.258, "structure_is_from": "the Materials Project"}, {"formula": "C", "share_of_atoms": 0.25}, {"formula": "(H3O)Cl", "space_group": "R3m", "share_of_atoms": 0.227, "formation_energy_eV_per_atom": -0.969, "structure_is_from": "the Materials Project"}, {"formula": "HCl", "space_group": "Cmc2_1", "share_of_atoms": 0.182, "formation_energy_eV_per_atom": -0.632, "structure_is_from": "the Materials Project"}], "energy_above_that_mixture_meV_per_atom": 155}, "measured": ["Measured at 180 K: a = 6.044 Å, b = 9.099 Å, c = 9.596 Å, α = 98.82°, β = 100.43° and γ = 97.22° (Yufit and Howard, CrystEngComm, 2010; COD 7211799). The relaxed volume is 8.0% smaller. In the measured cell, the relaxed fractional coordinates put every atom but H within 0.15 Å of its measured place, and every H within 0.29 Å. A measured place of H is often rough, above all where it was found with X-rays, which hardly see H and put it too near the atom that it is bonded to.", "Measured: volume 11.51 Å³/atom (180 K, diffraction)."], "structure": {"cell": {"a": 5.904, "b": 8.785, "c": 9.393, "alpha": 98, "beta": 100.53, "gamma": 99.05}, "sites": [["C", "2i", -0.0018, 0.3777, 0.3073], ["C", "2i", 0.0265, 0.6485, 0.8591], ["C", "2i", 0.0393, 0.1949, 0.0857], ["C", "2i", 0.2477, 0.3746, 0.3838], ["C", "2i", 0.2766, 0.1785, 0.1659], ["C", "2i", 0.3248, 0.2217, 0.3305], ["C", "2i", 0.4576, 0.1812, 0.7846], ["H", "2i", 0.0481, 0.5101, 0.6548], ["H", "2i", 0.0341, 0.1769, 0.9679], ["H", "2i", 0.0895, 0.8995, 0.8932], ["H", "2i", 0.0874, 0.4472, 0.1104], ["H", "2i", 0.1254, 0.7136, 0.6635], ["H", "2i", 0.2065, 0.6484, 0.9141], ["H", "2i", 0.2227, 0.1256, 0.3682], ["H", "2i", 0.2646, 0.3894, 0.503], ["H", "2i", 0.3669, 0.4732, 0.3621], ["H", "2i", 0.4874, 0.1246, 0.8806], ["H", "2i", 0.5092, 0.2231, 0.3753], ["O", "2i", 0.42, 0.129, 0.1019], ["Cl", "2i", 0.2215, 0.0584, 0.6534], ["Cl", "2i", 0.2853, 0.7941, 0.2879], ["Cl", "2i", 0.3825, 0.3645, 0.8399]], "relaxed_in": "r²SCAN+rVV10", "before_relaxation": {"source": "a measured one from the Crystallography Open Database", "space_group": "P-1", "cell": {"a": 6.044, "b": 9.099, "c": 9.596, "alpha": 98.82, "beta": 100.43, "gamma": 97.22}, "sites": [["C", "2i", 0.0079, 0.381, 0.3089], ["C", "2i", 0.0253, 0.6499, 0.8549], ["C", "2i", 0.0385, 0.1979, 0.092], ["C", "2i", 0.2521, 0.3765, 0.3778], ["C", "2i", 0.2714, 0.1801, 0.1666], ["C", "2i", 0.3229, 0.2259, 0.3281], ["C", "2i", 0.449, 0.1773, 0.7845], ["H", "2i", 0.027, 0.523, 0.659], ["H", "2i", 0.032, 0.18, 0.99], ["H", "2i", 0.064, 0.876, 0.8899], ["H", "2i", 0.079, 0.429, 0.112], ["H", "2i", 0.086, 0.694, 0.666], ["H", "2i", 0.188, 0.648, 0.897], ["H", "2i", 0.233, 0.148, 0.368], ["H", "2i", 0.276, 0.394, 0.481], ["H", "2i", 0.349, 0.462, 0.354], ["H", "2i", 0.472, 0.1311, 0.8615], ["H", "2i", 0.485, 0.225, 0.36], ["O", "2i", 0.4077, 0.1294, 0.102], ["Cl", "2i", 0.2223, 0.0652, 0.6556], ["Cl", "2i", 0.3027, 0.805, 0.2855], ["Cl", "2i", 0.3787, 0.356, 0.839]]}}, "notes_on_the_results": {"notes": ["DFT reaches this structure both by itself and after a learned potential has taken the relaxation's first steps. No distortion of lower symmetry was looked for, except any that an order of spins or orbitals brings, so the crystal may be unstable against one.", "Its volume ends 8% smaller than in the measured structure from which it began. The calculation leaves out thermal and zero-point expansion.", "The strongest bonds, judged by their lengths, form separate C₆H₁₀O and CHCl₃ groups, and the shortest contact between those is H–O at 2.18 Å. Between atoms other than H it is C–O at 3.12 Å.", "No moments survive from a start with parallel spins.", "The band gap is indirect, from the zone-boundary point k = (−0.5, 0.5, 0.5) to a point near k = (0.38, −0.38, 0.12). The least direct gap lies at a point near k = (−0.42, 0.25, 0.58). Here k is in the reciprocal axes of the conventional cell."]}, "run_times": {"relaxation_and_ground_state": ["The learned potential PET-MAD, first guess at the structure, which DFT may not use (44 atoms): 39 s on 4 vCPUs (AMD EPYC).", "r²SCAN+rVV10 single point, 2 runs (44 atoms, 20 k-points, spin-polarised): 7 to 19 s each on 16 vCPUs.", "r²SCAN+rVV10 relaxation, 4 runs (44 atoms): from 17 s (16 k-points, 6 steps) to 52 s (20 k-points, 15 steps) on 16 vCPUs (Intel Xeon), summing to 2.0 min.", "r²SCAN+rVV10 single point with band energies, 2 runs (44 atoms, 24 k-points): 6 s (bands at 37 k-points) and 26 s (bands at 69 k-points) on 16 vCPUs.", "Together these used 50 vCPU-minutes."]}}